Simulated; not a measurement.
{"formula": "CaPd3Ti4O12", "space_group": "Im-3", "property": "surface energy and band edges", "of": {"face": "(3 1 0)", "terminations": ["O, with 2 Ti (out of Pd2Ti2) at 0.61 Å and O at 1.22 Å beneath it as cut", "2 Pd (out of Pd2Ti2), with 3 O at 0.77 Å beneath it as cut"]}, "method": {"name": "r²SCAN on a slab, with HSE06 for the band edges that are marked so", "program": "dft", "known_error": "In our tests on ten faces, ionisation energies were on average 0.4 eV off in HSE06 and 0.8 in r²SCAN, and up to 1.1 and 1.7 too low (MgO), and seven faces' affinities 0.3 and 0.4 eV off on average, and up to 0.9 and 1.2; the surface energy is untested."}, "notes": ["The cut isn't flat, but goes round some atoms.", "The cut breaks 9.0 Ti–O (1.98 Å), 7.9 Ca–O (2.58 Å) and 5.6 Pd–O (2.04 Å) bonds per nm², besides 7.9 Pd–O (2.86 Å) contacts, for the two new faces together.", "The slab's two sides differ, so its energy and stress are their means, and any pair of numbers is in the order of the terminations.", "The slab is bare and stoichiometric. A learned potential (PET-OMat) chose its cut and starting positions, from which r²SCAN relaxed it, with its middle held. A reconstruction may have been missed.", "The remaining notes are on the crystal's structure and ground state.", "The measured crystal that matches it was made under high pressure, and may be only metastable at normal pressure."], "caution": "The crystal's structure or ground state is in some doubt; see the notes after the results.", "values": {"mean_surface_energy_J_per_m2": 1.11, "ionisation_energy_eV": [5.3, 5.46], "electron_affinity_eV": [4.52, 4.68], "ionisation_energy_hse06_eV": [6.01, 6.25], "electron_affinity_hse06_eV": [3.87, 4.11], "mean_tensile_surface_stress_averaged_over_directions_N_per_m": 1.6, "outer_atoms_move_out_from_slab_middle_A": [{"O": 0.03}, {"Pd": {"least": -0.78, "greatest": -0.55}}]}, "structure": {"cell": {"a": 7.494}, "sites": [["Ca", "2a", 0, 0, 0], ["Pd", "6b", 0, 0.5, 0.5], ["Ti", "8c", 0.25, 0.25, 0.25], ["O", "24g", 0, 0.179, 0.2947]], "relaxed_in": "r²SCAN", "starting_structure": "a measured one from the Crystallography Open Database", "slab": {"atoms": 160, "thickness_A": 19.0, "surface_cell": {"a": 7.49, "b": 12.43, "gamma": 107.5}}}, "ground_state": {"method": "r²SCAN", "program": "dft", "energy_above_hull_meV_per_atom": 80, "magnetic_order": "none"}, "notes_on_the_results": {"notes": ["Relaxing forms new Pd–O bonds of 2.03 Å in place of severed ones.", "The remaining notes are on the crystal's structure and ground state.", "In our tests on compounds of Rh, Ir, Pd, Pt or Au with oxygen or a halogen, so narrow a gap in r²SCAN was typically 45 to 65% narrower than HSE06's, which may itself be too wide."]}, "run_times": {"this_property": ["The learned potential PET-OMat, first guess at the structure, which DFT may not use (20 atoms): 7 s on 4 vCPUs (Intel Xeon).", "The learned potential PET-OMat, screening and relaxations of candidate slabs, 5 runs: from 95 s (at most 128 atoms, 1 face) to 8.7 min (at most 128 atoms, 7 faces) on 16 vCPUs (AMD EPYC), summing to 22 min.", "r²SCAN single point, 22 runs: from 21 s (20 atoms, 165 k-points) to 29 min (160 atoms, 64 k-points, cell with vacuum) on 16 vCPUs, summing to 1.8 h.", "r²SCAN single point, 4 runs: from 33 s (20 atoms, 144 k-points) to 48 s (20 atoms, 240 k-points) on 4 vCPUs, summing to 2.7 min.", "r²SCAN relaxation in a fixed cell, 6 runs (cell with vacuum): from 36 s (40 atoms, 16 k-points, 6 steps) to 4.5 min (160 atoms, 9 k-points, 7 steps) on 16 vCPUs (AMD EPYC), summing to 13 min.", "r²SCAN single point with band energies, 3 runs (cell with vacuum): from 52 s (60 atoms, 25 k-points, bands at 13 k-points) to 4.8 min (160 atoms, 16 k-points, bands at 15 k-points) on 16 vCPUs (AMD EPYC), summing to 9.4 min.", "r²SCAN single point with band energies (20 atoms, 5×5×5 k-mesh, bands at 1 k-point): 9 s on 4 vCPUs (AMD EPYC).", "HSE06 single point with band energies (20 atoms, 5×5×5 k-mesh, bands at 2 k-points): 36 s on 16 vCPUs (AMD EPYC).", "HSE06 single point, 2 runs (9 k-points, cell with vacuum): 73 s (40 atoms) and 7.8 min (100 atoms) on 16 vCPUs.", "Together these used 42 vCPU-hours.", "These runs were for 6 cuts of its faces together."]}}